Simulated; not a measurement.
{"material": "amorphous SiO₂/largely crystalline HfO₂ with an oxide layer of 50% Ba and 50% Li", "family": "dipole layers between amorphous silica and largely crystalline hafnia", "design": {"dopant": "Li", "codopant": "Ba", "share": 50}, "added_cations_1e14_per_cm2": {"Ba": 3.63, "Li": 3.63}, "method": "Learned potentials made this structure. NEP89 quenched the two films, and PET-MAD relaxed them, and then, with every mass set to 25 u, melted the middle of the stack at 5000 K, held it at 3200 K for 4.5 ps, cooled it to 1400 K in 9 ps and then to 100 K, and relaxed it. r²SCAN at 500 eV (PAW, Γ point, dipole correction) then relaxed it for up to 12 steps, towards 0.12 eV/Å. Atoms tagged 0 stayed where the potentials put them, and those tagged 2 moved as one body. The undoped stacks' and crystalline oxides' values were calculated beforehand in the DFT code, with the same PAW files. A threshold shift is the vacuum step of a blank, which is the same stack with a layer of HfO₂, less this stack's.", "check_against_measurements": "This method missed its check: for six elements, differences between mean shifts were 0.32 V off, where 0.25 was allowed and predicting no change gives 0.44. That supports a large change's direction, and not its size. The other quantities are unchecked. No measured shift was compared for Ba. No measured shift was compared for Li.", "limits": "There is no silicon channel, gate metal or fixed charge, and the layer was put at the interface by hand. The potentials have no explicit long-range electrostatics. PET-MAD's energies favour large dipoles more than r²SCAN's do, so it probably exaggerates differences between layers. The slab's free faces can set its gap. The melt's height is fixed by an assumed volume for each oxide, which the added thickness mostly repeats.", "note": "This is one small glass. Its step scatters from glass to glass by 0.6 to 1.2 V, depending on the layer, so only the mean of many is a prediction. A state's shares are as the DFT code divides it among the atoms, and another division would give other shares.", "zero_of_the_shifts": "The blank only adds HfO₂ to HfO₂, which should shift nothing, yet its vacuum step lies 0.26 ± 0.05 V from that of the stack with no layer, for an unknown cause. So the zero of these shifts is unsure by about that much, and those from the blank were mostly more negative than the measured ones.", "threshold_shift_of_all_cells_V": {"mean": -1.158, "standard_error": 0.077, "cells": 126, "mean_from_the_stack_with_no_layer": -0.893}, "r2SCAN": {"vacuum_step_hafnia_less_silica_eV": -0.357, "slab_gap_eV": 4.211, "highest_filled_state_shares": {"O": 0.95, "Si": 0.0, "Hf": 0.04, "Ba": 0.0, "Li": 0.01}, "lowest_empty_state_shares": {"O": 0.56, "Si": 0.06, "Hf": 0.32, "Ba": 0.05, "Li": 0.02}, "threshold_shift_V": -0.19, "largest_force_left_eV_per_angstrom": 0.184, "dopants": {"Ba": {"effective_coordination_number": 5.29, "oxygen_bond_angstrom": 2.712, "share_of_its_oxygens_on_Si": 0.71, "share_of_its_oxygens_on_Hf": 0.43}, "Li": {"effective_coordination_number": 2.88, "oxygen_bond_angstrom": 1.912, "share_of_its_oxygens_on_Si": 0.58, "share_of_its_oxygens_on_Hf": 0.42}}, "Si_O_Si_bridges": 42, "oxygens_on_one_Si": 12, "O_O_bonds": 0}, "structure_from_the_learned_potentials": {"cell_angstrom": [10.5, 10.5, 28.0], "elements": "O O Si Si O O O O O Si O O O Si Si Si O O Si O Si O O Si O Si O Si O O O O O O O Si Si O Si O Si Si Si O O O Si Si O Si O O O O Si O O Si O O O O O O Si O O O O O Si O Hf O O O O Hf Hf Hf O O O O O Hf O Hf O Hf O O O O Hf Hf O O Hf O O O Hf Hf Hf O O O O Hf O O Hf O O Hf Hf O O O O O O O O Hf O Hf O O O O Hf O O O Hf Hf O Hf O O Hf O Ba O Li Ba Ba O O O Li O Li O Li Ba", "tags": "01011100010100111110101100111011011000000010000101000001101110110101001122121222111121212111222212121112122211222112112212211112111212212221121211111111111111", "positions_angstrom": [[4.548, 9.423, 6.079], [9.852, 3.469, 9.159], [1.286, 8.733, 8.688], [0.544, 2.44, 9.583], [0.572, 2.684, 13.977], [5.354, 1.394, 15.169], [8.358, 1.677, 8.249], [8.595, 7.397, 7.542], [8.01, 4.345, 7.354], [4.436, 5.498, 9.918], [7.079, 8.586, 5.589], [0.089, 1.371, 10.733], [4.397, 6.359, 8.466], [4.321, 5.8, 6.969], [3.606, 10.493, 11.692], [4.0, 1.174, 14.401], [8.902, 8.605, 9.908], [8.364, 4.666, 12.113], [9.256, 5.725, 11.341], [0.946, 1.65, 8.231], [9.352, 7.338, 8.97], [2.76, 8.645, 8.0], [5.999, 1.495, 9.504], [2.023, 3.371, 13.977], [8.089, 6.135, 5.363], [7.242, 4.876, 6.01], [7.304, 9.006, 12.05], [4.508, 2.218, 9.544], [4.407, 0.232, 13.109], [6.336, 0.711, 5.107], [3.773, 1.3, 10.669], [2.897, 5.664, 10.557], [6.229, 2.314, 7.146], [7.814, 6.911, 15.43], [2.199, 4.485, 12.742], [0.662, 1.818, 6.62], [0.393, 9.435, 6.013], [3.767, 2.085, 8.081], [6.037, 2.273, 5.549], [2.039, 2.406, 6.044], [8.977, 3.139, 7.818], [6.831, 1.205, 8.147], [0.695, 10.429, 11.261], [0.237, 0.528, 5.714], [6.647, 10.227, 7.526], [4.456, 2.57, 5.408], [3.451, 2.866, 6.664], [8.764, 8.658, 11.558], [1.895, 8.942, 5.571], [1.774, 4.674, 11.174], [9.952, 2.892, 6.535], [6.951, 3.549, 5.037], [3.434, 4.455, 6.946], [9.718, 8.455, 5.42], [8.378, 7.651, 5.955], [4.652, 3.841, 9.814], [1.712, 3.34, 10.256], [3.227, 8.516, 6.426], [9.915, 9.776, 12.029], [0.335, 5.344, 11.31], [2.006, 0.108, 12.169], [3.613, 6.975, 6.099], [3.331, 2.478, 13.726], [5.436, 6.166, 10.968], [6.135, 9.835, 6.029], [8.841, 6.037, 9.789], [0.512, 7.299, 8.865], [9.266, 7.189, 12.13], [0.296, 9.447, 7.626], [5.799, 5.492, 6.403], [6.912, 5.498, 15.374], [1.257, 9.547, 10.045], [1.621, 0.317, 21.433], [5.456, 9.071, 20.954], [6.747, 7.272, 19.136], [0.252, 0.321, 22.906], [0.837, 7.338, 19.4], [9.458, 2.066, 22.533], [1.62, 7.317, 21.432], [9.458, 9.065, 22.536], [1.806, 2.215, 17.302], [6.555, 5.526, 17.072], [4.207, 7.337, 18.898], [9.472, 2.387, 17.062], [5.501, 7.32, 22.912], [7.864, 7.403, 17.426], [8.313, 0.316, 22.961], [5.227, 5.568, 18.723], [2.733, 2.067, 21.149], [0.165, 5.49, 18.911], [9.376, 0.424, 19.085], [0.274, 0.243, 17.017], [0.253, 7.32, 22.906], [8.312, 3.817, 22.96], [4.205, 9.065, 22.537], [6.869, 7.317, 21.438], [9.125, 5.763, 17.623], [0.205, 5.573, 20.949], [2.446, 0.265, 17.204], [7.981, 2.067, 21.15], [2.332, 7.258, 15.084], [8.247, 0.634, 15.191], [8.092, 3.804, 17.679], [1.62, 3.817, 21.432], [5.351, 9.119, 18.584], [8.312, 7.316, 22.963], [5.501, 0.319, 22.911], [7.982, 5.568, 21.149], [4.214, 0.454, 18.26], [5.528, 1.962, 18.842], [7.983, 9.066, 21.15], [5.501, 3.819, 22.912], [4.205, 5.566, 22.538], [1.423, 5.749, 17.353], [1.49, 3.895, 19.22], [4.206, 2.066, 22.539], [8.611, 0.328, 17.114], [5.869, 5.653, 14.184], [0.206, 9.071, 20.949], [5.455, 5.572, 20.955], [4.01, 5.556, 17.054], [0.252, 3.818, 22.904], [3.06, 3.818, 22.96], [4.538, 8.687, 16.699], [9.464, 3.734, 19.146], [0.166, 2.004, 18.758], [6.684, 3.9, 19.252], [6.87, 0.316, 21.439], [6.474, 0.241, 19.4], [7.803, 4.113, 15.463], [9.42, 8.6, 17.494], [3.061, 0.316, 22.961], [3.057, 7.364, 16.895], [0.205, 2.072, 20.947], [2.734, 9.067, 21.146], [1.521, 0.4, 19.316], [9.457, 5.567, 22.534], [6.869, 3.817, 21.438], [5.454, 2.072, 20.954], [2.613, 4.083, 17.375], [1.928, 8.868, 17.647], [3.06, 7.317, 22.959], [0.284, 9.262, 18.823], [2.733, 5.567, 21.148], [6.391, 9.437, 14.577], [2.171, 4.181, 15.361], [0.374, 1.838, 15.789], [8.825, 2.207, 13.068], [3.755, 6.897, 13.048], [2.881, 0.428, 15.307], [4.08, 9.049, 11.242], [4.239, 3.601, 18.567], [5.785, 8.336, 10.906], [7.003, 9.303, 17.259], [6.568, 5.346, 12.344], [7.02, 1.994, 17.479], [6.87, 2.14, 15.61], [0.102, 6.058, 15.048]]}, "structure_after_r2SCAN": {"cell_angstrom": [10.5, 10.5, 28.0], "elements": "O O Si Si O O O O O Si O O O Si Si Si O O Si O Si O O Si O Si O Si O O O O O O O Si Si O Si O Si Si Si O O O Si Si O Si O O O O Si O O Si O O O O O O Si O O O O O Si O Hf O O O O Hf Hf Hf O O O O O Hf O Hf O Hf O O O O Hf Hf O O Hf O O O Hf Hf Hf O O O O Hf O O Hf O O Hf Hf O O O O O O O O Hf O Hf O O O O Hf O O O Hf Hf O Hf O O Hf O Ba O Li Ba Ba O O O Li O Li O Li Ba", "tags": "01011100010100111110101100111011011000000010000101000001101110110101001122121222111121212111222212121112122211222112112212211112111212212221121211111111111111", "positions_angstrom": [[4.548, 9.423, 6.079], [9.856, 3.472, 9.152], [1.286, 8.733, 8.688], [0.575, 2.474, 9.581], [0.842, 3.121, 14.024], [6.005, 2.263, 14.181], [8.358, 1.677, 8.249], [8.595, 7.397, 7.542], [8.01, 4.345, 7.354], [4.418, 5.528, 9.906], [7.079, 8.586, 5.589], [0.144, 1.385, 10.721], [4.397, 6.359, 8.466], [4.321, 5.8, 6.969], [3.64, 10.633, 11.724], [4.473, 1.899, 14.016], [8.962, 8.69, 9.866], [8.284, 4.76, 12.051], [9.185, 5.801, 11.287], [0.946, 1.65, 8.231], [9.351, 7.385, 8.961], [2.76, 8.645, 8.0], [5.985, 1.51, 9.492], [2.266, 3.824, 13.86], [8.089, 6.135, 5.363], [7.242, 4.876, 6.01], [7.349, 9.144, 11.966], [4.507, 2.261, 9.532], [4.477, 0.556, 13.056], [6.336, 0.711, 5.107], [3.722, 1.371, 10.626], [2.841, 5.754, 10.363], [6.229, 2.314, 7.146], [8.07, 7.618, 15.252], [2.148, 4.951, 12.641], [0.662, 1.818, 6.62], [0.393, 9.435, 6.013], [3.767, 2.085, 8.081], [6.037, 2.273, 5.549], [2.039, 2.406, 6.044], [8.977, 3.139, 7.818], [6.831, 1.205, 8.147], [0.755, 10.45, 11.258], [0.237, 0.528, 5.714], [6.647, 10.227, 7.526], [4.456, 2.57, 5.408], [3.451, 2.866, 6.664], [8.804, 8.739, 11.512], [1.895, 8.942, 5.571], [1.728, 4.838, 11.068], [9.952, 2.892, 6.535], [6.951, 3.549, 5.037], [3.434, 4.455, 6.946], [9.718, 8.455, 5.42], [8.378, 7.651, 5.955], [4.651, 3.876, 9.79], [1.704, 3.402, 10.286], [3.227, 8.516, 6.426], [9.991, 9.784, 12.033], [0.231, 5.357, 11.141], [2.038, 0.163, 12.194], [3.613, 6.975, 6.099], [3.519, 2.978, 13.264], [5.394, 6.193, 10.971], [6.135, 9.835, 6.029], [8.733, 6.125, 9.756], [0.512, 7.299, 8.865], [9.274, 7.258, 12.082], [0.296, 9.447, 7.626], [5.799, 5.492, 6.403], [7.221, 6.176, 15.243], [1.309, 9.553, 10.046], [1.971, 1.069, 21.246], [5.806, 9.823, 20.766], [7.052, 7.985, 18.964], [0.602, 1.073, 22.718], [1.247, 8.064, 19.166], [9.808, 2.819, 22.346], [1.97, 8.069, 21.244], [9.808, 9.817, 22.348], [1.997, 2.97, 17.135], [6.842, 6.232, 16.916], [4.512, 8.081, 18.767], [9.676, 3.033, 16.966], [5.851, 8.072, 22.724], [8.151, 8.11, 17.265], [8.663, 1.069, 22.774], [5.522, 6.307, 18.575], [3.083, 2.819, 20.962], [0.495, 6.223, 18.721], [9.725, 1.133, 18.956], [0.579, 0.911, 16.86], [0.603, 8.072, 22.719], [8.662, 4.57, 22.773], [4.555, 9.818, 22.349], [7.219, 8.069, 21.25], [9.421, 6.5, 17.462], [0.556, 6.325, 20.761], [2.764, 1.089, 17.072], [8.331, 2.819, 20.962], [2.551, 7.955, 14.965], [8.564, 1.188, 15.118], [8.384, 4.526, 17.516], [1.97, 4.569, 21.245], [5.652, 9.837, 18.431], [8.662, 8.068, 22.775], [5.851, 1.071, 22.723], [8.332, 6.32, 20.961], [4.533, 1.15, 18.15], [5.826, 2.689, 18.678], [8.333, 9.818, 20.962], [5.851, 4.571, 22.725], [4.555, 6.318, 22.351], [1.669, 6.373, 17.085], [1.835, 4.659, 19.056], [4.556, 2.818, 22.351], [8.832, 0.993, 17.053], [6.12, 6.187, 14.108], [0.556, 9.823, 20.762], [5.805, 6.324, 20.767], [4.284, 6.304, 16.932], [0.602, 4.57, 22.717], [3.41, 4.57, 22.773], [4.885, 9.314, 16.517], [9.789, 4.489, 18.967], [0.448, 2.742, 18.616], [6.998, 4.626, 19.08], [7.22, 1.068, 21.251], [6.862, 0.985, 19.182], [8.2, 4.862, 15.35], [9.688, 9.315, 17.412], [3.411, 1.069, 22.773], [3.332, 8.1, 16.745], [0.556, 2.824, 20.76], [3.084, 9.819, 20.958], [1.869, 1.167, 19.129], [9.807, 6.319, 22.347], [7.219, 4.57, 21.25], [5.804, 2.824, 20.767], [2.931, 4.784, 17.184], [2.3, 9.67, 17.454], [3.41, 8.069, 22.772], [0.642, 9.993, 18.626], [3.083, 6.319, 20.96], [6.611, 9.995, 14.44], [2.716, 4.703, 15.136], [0.499, 2.451, 15.724], [9.073, 2.485, 12.97], [3.899, 7.089, 13.046], [3.698, 1.469, 15.378], [4.162, 9.192, 11.325], [4.546, 4.295, 18.369], [5.833, 8.487, 10.894], [7.273, 9.99, 17.091], [6.545, 5.415, 12.356], [7.193, 2.759, 17.212], [7.201, 2.852, 15.364], [0.316, 6.724, 14.88]]}, "run_times": ["melt and quench of 2 cells with the learned potential PET-MAD, 64 runs (158 atoms): 1,966 to 4,964 s each on 4 vCPUs (AMD EPYC, Intel Xeon).", "r²SCAN relaxation, 126 runs (158 atoms): 101 to 1,729 s each on 16 vCPUs (AMD EPYC, Intel Xeon).", "HSE06 single point, 4 runs (158 atoms): 410 to 620 s each on 16 vCPUs (AMD EPYC)."]}